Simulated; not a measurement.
{"formula": "CsB3S5", "space_group": "P2_12_12_1", "property": "relaxed structure and formation energy", "method": {"name": "r²SCAN", "program": "dft", "known_error": "On compounds other than oxides and halides in our tests, it missed measured formation enthalpies by 0.06 eV per atom and volumes by 1.6% on average. Its competing phases and elements may have used any of our builds. Put on one zero, their energies agreed within 0.13 meV per atom in nine of ten, but about one magnetic run in fifty ended in another state."}, "notes": ["The hull is built from a list of measured and predicted phases of these elements, in the same method. Most of those were relaxed by a learned potential and then loosely by DFT, which in a few left the potential's cell as it was.", "A label such as B1 counts that element's sites, in the structure's order.", "The formation energy is relative to bcc Cs, α-rhombohedral B and orthorhombic S₈.", "The gap in r²SCAN is typically 20 to 30% too narrow, by our tests."], "caution": "Some of these results are doubtful; see the notes after them.", "values": {"formation_energy_eV_per_atom": -0.763, "energy_above_hull_meV_per_atom": 10, "cohesive_energy_eV_per_atom": 4.54, "band_gap_eV": 3.02, "gap_is_direct": true, "least_direct_gap_eV": 3.02, "density_g_per_cm3": 2.5, "volume_Å3_per_atom": 24.06, "magnetic_order": "none", "dimensions_of_bonding": 3, "is_polar": false, "nearest_neighbours_Å": {"B–S": 1.79, "Cs–S": 3.57}, "neighbours": {"Cs": "8 S at 3.57 to 3.88 Å [3 more S at 4.33 to 4.36 Å]", "B1 and B3": "3 S at 1.79 to 1.83 Å", "B2": "4 S at 1.91 to 1.97 Å", "S1 and S4": "2 B at 1.82 to 1.97 Å (114 to 115° apart) and 2 Cs at 3.57 to 3.77 Å", "S2": "2 B at 1.82 and 1.83 Å (107° apart)", "S3": "2 B at 1.80 and 1.92 Å (108° apart) and 3 Cs (1 at 3.68, 1 at 3.85 and 1 at 3.88 Å)", "S5": "2 B at 1.79 and 1.94 Å (105° apart) and 1 Cs at 3.83 Å"}, "shortest_distances_of_other_pairs_Å": {"Cs–B": 3.75}, "lowest_mixture_of_other_formulas": [{"formula": "CsB5S8", "space_group": "P2_1/c", "share_of_atoms": 0.778, "formation_energy_eV_per_atom": -0.676, "structure_is_by_analogy": true}, {"formula": "CsBS2", "space_group": "R-3c", "share_of_atoms": 0.222, "formation_energy_eV_per_atom": -1.04, "structure_is_by_analogy": true}], "energy_above_that_mixture_meV_per_atom": -6}, "structure": {"cell": {"a": 7.467, "b": 10.659, "c": 10.883}, "sites": [["Cs", "4a", 0.1872, 0.1396, 0.4057], ["B", "4a", 0.0711, 0.2369, 0.7902], ["B", "4a", 0.1934, 0.503, 0.7519], ["B", "4a", 0.1526, 0.3981, 0.0019], ["S", "4a", 0.0483, 0.0764, 0.7331], ["S", "4a", -0.0076, 0.2831, 0.9414], ["S", "4a", 0.1851, 0.3375, 0.6833], ["S", "4a", 0.1371, 0.3929, 0.1686], ["S", "4a", 0.2063, 0.4987, 0.416]], "relaxed_in": "r²SCAN", "before_relaxation": {"source": "a calculated one from the Open Quantum Materials Database", "space_group": "P2_12_12_1", "cell": {"a": 7.659, "b": 10.551, "c": 11.002}, "sites": [["Cs", "4a", 0.1248, 0.1289, 0.3982], ["B", "4a", 0.1172, 0.2135, 0.7873], ["B", "4a", 0.1542, 0.4992, 0.753], ["B", "4a", 0.2078, 0.3767, 0.0021], ["S", "4a", 0.0895, 0.0533, 0.722], ["S", "4a", 0.1256, 0.2223, 0.9514], ["S", "4a", 0.15, 0.3359, 0.6767], ["S", "4a", 0.2082, 0.3759, 0.1676], ["S", "4a", 0.2283, 0.4917, 0.4091]]}}, "notes_on_the_results": {"notes": ["DFT reaches this structure both by itself and after a learned potential has taken the relaxation's first steps. No distortion of lower symmetry was looked for, except any that an order of spins or orbitals brings, so the crystal may be unstable against one.", "The crystal's relaxation moved far from the starting structure.", "Through their 3 S, B1 and B3 each share corners with 3 B (B–S–B 105 to 115°). Through its 4 S, B2 shares corners with 4 B (B–S–B 105 to 115°). That count leaves out Cs.", "The crystal lies 10 meV per atom above another structure of this formula, one built by analogy with a form of CsB₃O₅, in space group P2_12_12_1 too but with its atoms arranged differently. That structure has a formation energy of −0.773 eV per atom and 24.9 Å³ per atom, and is listed with 36 atoms in its primitive cell. On its own mesh of k-points, that structure's gap is 3.0 eV in r²SCAN.", "No moments survive from a start with parallel spins.", "The band gap is direct, at a point near k = (0, 0, 0.22). Here k is in the reciprocal axes of the conventional cell."]}, "run_times": {"relaxation_and_ground_state": ["The learned potential PET-MAD, first guess at the structure, which DFT may not use (36 atoms): 14 s on 4 vCPUs (AMD EPYC).", "r²SCAN single point, 3 runs (36 atoms): from 15 s (3×3×3 k-mesh, spin-polarised) to 37 s (54 k-points) on 16 vCPUs, summing to 72 s.", "r²SCAN relaxation, 3 runs (36 atoms): from 18 s (12 k-points, 7 steps) to 54 s (3×3×3 k-mesh, 16 steps) on 16 vCPUs, summing to 99 s.", "r²SCAN single point with band energies, 2 runs (36 atoms, 3×3×3 k-mesh): 22 s (bands at 11 k-points) and 64 s (bands at 48 k-points) on 16 vCPUs (Intel Xeon).", "Together these used 69 vCPU-minutes."]}}